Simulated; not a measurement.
{"formula": "LaPdSbO6", "space_group": "P312", "property": "effective masses", "method": {"name": "r²SCAN without spin–orbit coupling or phonons, as the bare bands' conductivity masses, averaged over each edge's carriers at 300 K", "program": "The DFT code and BoltzTraP2 26.3.1"}, "notes": ["A carrier's mass is the harmonic mean over directions.", "The distance to the next band is the least at one k-point, among the states within 0.1 eV of the edge.", "Spin–orbit coupling on its heavy atoms can change the masses markedly.", "Coordinates of k are in the reciprocal axes of the conventional cell.", "The remaining notes are on the crystal's structure and ground state.", "In our tests on compounds of Rh, Ir, Pd, Pt or Au with oxygen or a halogen, the gap in r²SCAN was typically 30 to 50% narrower than HSE06's, which may itself be too wide."], "caution": "Some of these results are doubtful; see the notes after them.", "values": {"electron_mass_mₑ": 2.4, "electron_masses_by_direction_mₑ": {"in the ab plane": 1.8, "along c": 7.5}, "electron_density_of_states_mass_mₑ": 4.2, "effective_density_of_conduction_states_at_300_K_per_cm3": 2.2e+20, "conduction_bottom_at": "near k = (0.66, −0.33, 0.05)", "distance_to_the_next_conduction_band_eV": 0.32, "hole_mass_mₑ": 4.4, "hole_masses_by_direction_mₑ": {"in the ab plane": 6.4, "along c": 2.7}, "hole_density_of_states_mass_mₑ": 13, "effective_density_of_valence_states_at_300_K_per_cm3": 1.2e+21, "valence_top_at": "M", "distance_to_the_next_valence_band_eV": 0.02}, "structure": {"cell": {"a": 5.232, "c": 5.237}, "sites": [["La", "1a", 0, 0, 0], ["Pd", "1d", "1/3", "2/3", 0.5], ["Sb", "1f", "2/3", "1/3", 0.5], ["O", "6l", 0.3673, 0.0014, 0.7107]], "relaxed_in": "r²SCAN", "starting_structure": "a calculated one, made by putting other elements into a structure from the Materials Project or the Crystallography Open Database and relaxing it with the learned potential PET-OMat"}, "ground_state": {"method": "r²SCAN", "program": "dft", "energy_above_hull_meV_per_atom": 0, "magnetic_order": "none"}, "notes_on_the_results": {"notes": ["The valence band comes within 0.02 eV of its top at a point near k = (0.66, −0.33, 0.05) too.", "With spin–orbit coupling the valence top is at K, so the holes' masses may differ from these."], "on_the_method": {"known_error": "We have no test on bands as narrow as its holes', whose masses depend strongly on the functional, and whose real carriers often hop as small polarons."}}, "run_times": {"this_property": ["r²SCAN single point with band energies, 3 runs (9 atoms, 81 k-points): from 7 s (bands at 1 k-point) to 16 s (bands at 129 k-points) on 4 vCPUs (AMD EPYC), summing to 34 s.", "r²SCAN single point with band energies, 3 runs (9 atoms, 81 k-points): from 8 s (bands at 270 k-points) to 24 s (bands at 320 k-points) on 16 vCPUs, summing to 43 s.", "BoltzTraP2, band interpolation and Boltzmann transport (9 atoms, 5 bands, 428 irreducible k-points): 9 s on 4 vCPUs (AMD EPYC).", "Together these used 14 vCPU-minutes."]}}